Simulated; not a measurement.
{"formula": "CsH2PO4", "space_group": "P2_1/m", "property": "sound speeds, the Debye temperature, and rough estimates of the thermal conductivity", "method": {"name": "Christoffel's equation for sound, starting from the crystal as relaxed in revTPSS", "program": "VASP 6.6.1", "run_in": "revTPSS", "by_quantity": ["Debye temperature, longitudinal speed of sound, transverse speed of sound: revTPSS, from the elastic constants"], "in_general": "The elastic constants, from strained cells in the ground state's own method, give the speeds and the Debye temperature. Cahill's model gives the conductivity of a glass, and Slack's formula a rough one for the crystal, with no scattering calculated and the anharmonicity guessed from Poisson's ratio. In our test on 51 measured crystals, with r²SCAN's elastic constants, Slack's was typically off by a factor of 2.6, either way. The ground state's own program gives the stresses. Our own scripts fit the elastic constants to them, and apply the published formulas.", "caveats": ["In the real crystal, the H of each of the shortest hydrogen bonds lies in one of two places at random. Here it lies midway between them."]}, "caution": "Some of these results are doubtful; see the notes after them.", "structure": {"cell": {"a": 4.988, "b": 6.402, "c": 8.102, "beta": 109.46}, "sites": [["Cs", "2e", 0.4573, 0.25, 0.7328], ["H", "2a", 0, 0, 0], ["H", "2e", 0.6851, 0.25, 0.3443], ["P", "2e", 0.0347, 0.25, 0.2302], ["O", "2e", 0.353, 0.25, 0.3201], ["O", "2e", 0.8989, 0.25, 0.3825], ["O", "4f", 0.0802, 0.5505, 0.88]], "relaxed_in": "revTPSS", "starting_structure": "a calculated one from the Materials Project"}, "values": {"longitudinal_sound_speed_of_a_polycrystal_in_km/s": 3.14, "shear_sound_speed_of_a_polycrystal_in_km/s": 1.66, "Debye_mean_of_the_sound_speeds_in_km/s": 1.72, "highest_sound_speed_in_any_direction_in_km/s": 4.97, "lowest_sound_speed_in_any_direction_in_km/s": 1.07, "acoustic_impedance_of_a_polycrystal_in_MRayl": 9.8, "Debye_temperature_from_the_elastic_constants_in_K": 207, "least_lattice_thermal_conductivity_at_300_K_by_Cahill's_model_in_W/(m_K)": 0.56, "lattice_thermal_conductivity_at_300_K_by_Slack's_formula_in_W/(m_K)": 0.3}, "notes_on_the_results": {"notes": ["Sound, from the elastic constants by VASP's revTPSS: in a polycrystal 3.14 km/s lengthwise and 1.66 in shear, from a bulk modulus of 19.4 GPa, a shear modulus of 8.6 GPa and a density of 3.13 g/cm³. Its acoustic impedance is 9.8 MRayl.", "The three waves' speeds in km/s are 4.97, 1.30 and 1.23 along a; 2.89, 1.88 and 1.07 along b; 2.73, 1.89 and 1.87 along c. Over all directions they range from 1.07 to 4.97.", "Debye temperature: 207 K, from a mean speed of 1.72 km/s, which is over the single crystal's directions and weights the slowest waves most.", "Cahill's model gives 0.56 W/(m K) at 300 K for the conductivity that its lattice would have as a glass, which is roughly the least that it could have.", "Slack's formula gives 0.31 W/(m K) at 300 K, for 16 atoms in the primitive cell and a Grüneisen parameter of 1.82, which is only guessed from Poisson's ratio, 0.31. No scattering of phonons was calculated. That is under the value for a glass, so one of the two estimates has failed here."]}, "run_times": {"this_calculation": ["The learned potential PET-OMat, finite-difference Hessian to precondition DFT's relaxation, 9 runs (16 atoms): 12 to 18 s each on 4 vCPUs (AMD EPYC), summing to 2.5 min.", "VASP, revTPSS relaxation in a fixed cell for the elastic constants, 9 runs (16 atoms, 72 k-points): from 2.6 min (3 steps) to 16 min (14 steps) on 16 vCPUs, summing to 62 min.", "Together these used 17 vCPU-hours."]}}